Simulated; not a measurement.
{"formula": "CaMoF5", "space_group": "P2_1/c", "property": "effective masses", "method": {"name": "r²SCAN+U without spin–orbit coupling or phonons, as the bare bands' conductivity masses, averaged over each edge's carriers at 300 K", "program": "The DFT code and BoltzTraP2 26.3.1"}, "notes": ["A carrier's mass is the harmonic mean over directions.", "The distance to the next band is the least at one k-point, among the states within 0.1 eV of the edge.", "A density-of-states mass is that of one band with both spins which would hold as many carriers.", "The moments are held in their order, which a real crystal may have lost at 300 K. Another order, even of nearly the same energy, can halve or double a heavy mass.", "Values are capped at 50 mₑ. A heavier mass is only rough, and the interpolation's noise can make it far too light.", "These masses can depend strongly on the U, and with the same U two codes differed by a quarter in one of our tests. Real carriers in such a crystal may hop as small polarons, which are left out.", "Coordinates of k are in the reciprocal axes of the conventional cell.", "The remaining notes are on the crystal's structure and ground state.", "The gap in r²SCAN+U may be too narrow, but a U on Mo or W can also open a gap in a crystal that is really a metal.", "r²SCAN+U can choose the wrong magnetic order, or give one to a crystal that really has none."], "caution": "Some of these results are doubtful; see the notes after them.", "values": {"electron_mass_mₑ": 1.5, "electron_masses_by_direction_mₑ": {"along c": 0.56, "along b": 8.8, "normal to the bc plane": 31}, "electron_density_of_states_mass_mₑ": 2.2, "effective_density_of_conduction_states_at_300_K_per_cm3": 8e+19, "conduction_bottom_at": "Γ", "distance_to_the_next_conduction_band_of_its_spin_eV": 0.0, "distance_to_the_conduction_bottom_of_the_other_spin_eV": 0.42, "hole_mass_mₑ": "over 50", "hole_masses_by_direction_mₑ": {"along b": 31, "at 8° from the normal to the ab plane": "over 50", "at 8° from a": "over 50"}, "hole_density_of_states_mass_mₑ": 16, "effective_density_of_valence_states_at_300_K_per_cm3": 1.7e+21, "valence_top_at": "zone-boundary point k = (0.5, 0, 0)", "distance_to_the_next_valence_band_of_its_spin_eV": 0.0, "distance_to_the_valence_top_of_the_other_spin_eV": 2.99}, "structure": {"cell": {"a": 5.531, "b": 10.665, "c": 7.755, "beta": 109.42}, "sites": [["Ca", "4e", 0.0313, 0.0172, 0.2538], ["Mo", "4e", 0.3914, 0.2452, 0.6015], ["F", "4e", 0.0907, 0.1167, 0.5547], ["F", "4e", 0.1436, 0.1058, -0.0009], ["F", "4e", 0.3019, 0.6413, 0.3561], ["F", "4e", 0.3636, 0.1803, 0.343], ["F", "4e", 0.3776, 0.5974, 0.7959]], "relaxed_in": "r²SCAN+U (U = 2.7 eV on Mo)", "starting_structure": "a calculated one from the Alexandria database"}, "ground_state": {"method": "r²SCAN+U", "program": "dft", "energy_above_hull_meV_per_atom": 37, "magnetic_order": "ferromagnetic", "kind_of_order_is_decided_in_this_method": false}, "notes_on_the_results": {"notes": ["Holes, whose edge lies at the zone-boundary point k = (0.5, 0, 0): 30.7 mₑ along b, 64 at 8° from the normal to the ab plane and 97 at 8° from a, with a harmonic mean of 51. Their density-of-states mass, that of one band with both spins which would hold as many carriers as all their valleys do, is 16.3 mₑ. At the edge's own wavevector, the next band of its spin lies 0.05 eV lower. Among the states within 0.1 eV of the edge, that vertical distance falls to zero. The other spin's edge lies about 2.99 eV lower.", "HSE06 puts the conduction bottom at zone-boundary point k = (0.5, 0, 0), so the electrons' masses may differ from these.", "The remaining notes are on the crystal's structure and ground state.", "Another structure of this formula, one from the Materials Project in space group C2/c, lies 5 meV per atom below the crystal.", "The magnetic order is undecided, since the lowest states are too close to rank with confidence.", "The gap depends on the order: in r²SCAN+U and on the same k-points, another state, with opposed spins and no net moment, has a gap that is 0.09 eV wider."], "on_the_method": {"known_error": "We have no test on magnets or on bands as narrow as its holes', whose masses depend strongly on the functional and the U, and whose real carriers often hop as small polarons."}}, "run_times": {"this_property": ["r²SCAN+U single point with band energies, 6 runs (28 atoms, 96 k-points, spin-polarised): from 30 s (bands at 1 k-point) to 2.6 min (bands at 320 k-points) on 16 vCPUs (AMD EPYC), summing to 8.5 min.", "BoltzTraP2, band interpolation and Boltzmann transport (28 atoms, 11 bands, 536 irreducible k-points): 4 s on 4 vCPUs (AMD EPYC).", "Together these used 2.3 vCPU-hours."]}}